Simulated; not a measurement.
{"formula": "Ba3SrNb2O9", "space_group": "P6_3/mmc", "property": "large polarons", "method": {"name": "r²SCAN, by Fröhlich's model and Feynman's solution of it, from the band masses, the Born charges and the vibrations at Γ", "program": "dft", "known_error": "In our tests on six simple semiconductors and halides, the electrons' coupling lay within 20% of the value that follows from measurements in five (listed by Devreese, arXiv:cond-mat/0004497) and was half of it in CuCl (whose measured phonon we took from memory), and holes, edges of d or f bands and compounds of Pb, Bi or Po weren't tested."}, "notes": ["Masses are in electron masses, at the polar phonons' energy from each band edge, and α is the Fröhlich coupling. The model leaves out short-range forces, which can trap a carrier whatever its α.", "The remaining notes are on the crystal's structure and ground state.", "A real form can lie above another if it is made at high pressure or temperature. DFT can also misrank two forms, as r²SCAN puts rutile above anatase, and hcp Co above bcc.", "In a wide-gap oxide of Ti, V, Nb, Ta, Mo or W, the gap in r²SCAN is typically 0 to 15% below the measured edge of absorption, by our tests."], "caution": "Some of these results are doubtful; see the notes after them.", "structure": {"cell": {"a": 6.022, "c": 15.871}, "sites": [["Ba", "2b", 0, 0, 0.25], ["Ba", "4f", "1/3", "2/3", 0.1257], ["Sr", "2a", 0, 0, 0], ["Nb", "4f", "1/3", "2/3", 0.6559], ["O", "6h", 0.5167, 0.0334, 0.25], ["O", "12k", 0.1728, 0.3456, 0.6026]], "relaxed_in": "r²SCAN", "starting_structure": "a calculated one from the Materials Project"}, "values": {"electron_frohlich_coupling": null, "electron_polaron_binding_meV": null, "electron_polaron_mass_m_e": null, "hole_frohlich_coupling": null, "hole_polaron_binding_meV": null, "hole_polaron_mass_m_e": null, "mean_longitudinal_polar_phonon_meV": null}, "ground_state": {"method": "r²SCAN", "program": "dft", "energy_above_hull_meV_per_atom": 13, "magnetic_order": "none"}, "notes_on_the_results": {"notes": ["A vibration at Γ is imaginary, at 117i cm⁻¹, so the crystal would distort. That vibration's kinetic energy is 100% O.", "ε∞ is 3.81. What follows is for the undistorted crystal, and leaves out any vibration that stays imaginary with the long wave's own field. By the others, 1/ε∞ − 1/ε₀, as a mean over directions, is 0.229. The longitudinal polar modes that screen most lie between 16 and 99 meV. One mean stands for them only roughly. Of all this, only ε∞ counts as a value.", "Electrons, at Γ: the conductivity mass is 1.9, and α uses ⟨√m⟩² = 1.9. Summed over the polar modes, α is 5.74, and with a mean phonon of 46 meV the length √(ħ/2mω) is 6.5 Å. The polaron is bound by 296 meV, and its mass is 11. The polaron's binding and mass are unsure, since so strongly coupled a carrier may well trap itself and hop, which a large polaron's model doesn't describe. None of these numbers for the electrons counts as a value, since the crystal would distort, and since in r²SCAN another valley at M, or a flat stretch of the band, lies within 0.05 eV of their edge, and the model leaves that out.", "Holes, at Γ: the conductivity mass is 2.9, and α uses ⟨√m⟩² = 3.8, over 2 bands. Summed over the polar modes, α is 7.98, and with a mean phonon of 47 meV the length √(ħ/2mω) is 4.6 Å. The polaron is bound by 450 meV, and its mass is 630. With the band's anisotropy, the coupling is taken to add to the polaron's mass as α = 11.34 would in a round band. The bands' mixing, which is left out, would make the polaron heavier. By direction and band, the masses run from about 1.9 to 39 or more, so one mass stands for them only roughly. The polaron's binding and mass are unsure, since so strongly coupled a carrier may well trap itself and hop, which a large polaron's model doesn't describe. None of these numbers for the holes counts as a value, since the crystal would distort.", "The remaining notes are on the crystal's structure and ground state.", "The crystal lies 13 meV per atom above another structure of this formula, a measured one (COD 2020161) in space group P6_3/m."]}, "run_times": {"this_property": ["r²SCAN DFPT Γ-point phonons, permittivity and Born charges with their ground state (30 atoms, 32 k-points, further k-points of its own for the field's response): 81 s on 16 vCPUs (AMD EPYC).", "r²SCAN single point with band energies, 4 runs (30 atoms, 32 k-points): from 9 s (bands at 15 k-points) to 24 s (bands at 42 k-points) on 16 vCPUs (AMD EPYC), summing to 66 s.", "Together these used 39 vCPU-minutes."]}}